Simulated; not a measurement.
{"property": "adsorption energy", "adsorbate": "SiH2I2", "adsorbate_name": "diiodosilane", "adsorbate_formula": "H2I2Si", "surface": "bare Pd(111)", "series": ["Adsorption of the disubstituted silanes, SiH2X2, on bare Pd(111), changing the group X", "Adsorption of SiH2I2 on the close-packed faces of bare metals, changing the metal"], "definition": "The energy of the slab with one adsorbate, less those of the relaxed clean slab and the free adsorbate, so that a negative one means binding. It has no zero-point, thermal or spin–orbit term.", "method": "Plane-wave PAW DFT, with a dipole correction and Gaussian smearing of 0.2 eV, extrapolated to none. r²SCAN+rVV10 relaxed the slabs at a cutoff of 570 eV with a shifted 2×2 mesh, and their energies are single points with a shifted 3×3 mesh. rev-vdW-DF2 and vdW-DF2 each relaxed the lowest structure and its references again, with no search of its own (so a looser form may be lower in it) and with the slab scaled to its own lattice, at 510 eV (570 for vdW-DF2). The free adsorbate is in a box, at Γ with 0.01 eV of smearing. The DFT code's cutoffs are the middle of a smooth edge, and its single points have its search for lower electronic states. The slab's runs have no spin, though r²SCAN+rVV10 would lower the clean one's free energy at this smearing by 0.43 eV by making it magnetic, which is probably an artefact.", "slab": "The slab was cut from the bulk crystal, with 4 atomic layers. The lowest 2 are held at the bulk's places. Its cell has 64 Pd, and one adsorbate on one side, which is 0.95 per nm².", "search": "The learned potential PET-MAD with D3 and another learned potential proposed poses from 208 starts and 48 further moves. DFT took a few steps in 16 trials, and went on to relax 11. The search was for the whole molecule, and didn't look for its reactions, whose products may lie much lower. Starts were put in contact, so a barrier may lie between the gas and a structure here.", "known_errors": "Against 21 measured energies of atoms, CH₃, CO and NO on late transition metals, most at a higher coverage than ours, r²SCAN+rVV10 failed our check. It missed them by 0.55 eV on average (23% of their mean), always binding too strongly, and changes between like cases by 0.14 eV (38%). The other methods' errors in the energies were 20% in rev-vdW-DF2, 8% in vdW-DF2 and 8% in RPBE. For CO and NO alone r²SCAN+rVV10's error was 51%, and it put CO on another site on 4 of 5 metals where it is measured on top. None of those adsorbates had Si. Against the RPA on its own structures, on Cu, Ru, Mo and TiN, r²SCAN+rVV10 bound molecules more strongly by 0.42 eV on average (44%, in 38 cases), and atoms and radicals by 0.45 eV (12%, in 17). rev-vdW-DF2 did so by 21% and 13%. In 70 random cases, two searches that were at least as thorough as this one differed by over 0.05 eV in five (by up to 1.2 eV, or about 50%), and in a sixth only one of them found a minimum with the molecule whole. So a lower structure is missed in a few per cent or more. In 25 cases, 1.3 to 2 times the area moved the energy by 0.02 eV on average (1%), and 0.19 at most. On ten metallic faces two more held layers moved CO's and O's energies by 0.06 eV on average (2%), and by 0.13 at most.", "outcome": "No start stayed whole when DFT relaxed it, even one that began with no bond to the surface, so there is no value for the whole adsorbate. The rest is for the lowest product of those starts or of the same at other sites, which needn't be the lowest that there is.", "energy_of_that_product_eV": {"r²SCAN+rVV10": -5.53, "rev-vdW-DF2": -4.91, "vdW-DF2": -3.32}, "agreement": "The 3 functionals agree on the sign. They span 2.21 eV, or 40% of r²SCAN+rVV10's value.", "in_r²SCAN+rVV10": {"geometry": {"about": "A bond here is a distance within 0.4 Å of the sum of two covalent radii, or 0.3 Å with H.", "binding": "It is split into SiH (bonded to the surface's Pd), H (bonded to the surface's Pd) and 2 × I (bonded to the surface's Pd). Within the adsorbate 1 Si–H and 2 I–Si bonds opened.", "bonds_to_the_surface": {"adsorbate Si (which had bonds to 2 H and 2 I) to surface Pd": {"ang": [2.23, 2.24, 2.25], "bond_index_ICOBI": [0.65, 0.64, 0.62]}, "adsorbate I (which had bonds to 1 Si) to surface Pd": {"ang": [2.65, 2.65, 2.65, 2.65, 2.68, 2.7], "bond_index_ICOBI": [0.29, 0.28, 0.29, 0.29, 0.27, 0.26]}, "adsorbate H (which had bonds to 1 Si) to surface Pd": {"ang": [1.77, 1.78, 1.84], "bond_index_ICOBI": [0.26, 0.26, 0.22]}}, "height_of_its_lowest_Si_over_the_outermost_Pd_ang": 1.54, "its_most_changed_bonds_free_and_adsorbed_ang": {"Si–H": [[1.475, 1.494]]}, "largest_move_in_the_slab_but_for_H_ang": {"Pd": 0.1}, "shortest_distance_to_its_periodic_images_ang": 4.77}, "rVV10's_term_within_the_whole_eV": -0.82, "bader_charges_e": {"net_on_the_adsorbate's_atoms": 1.04, "at_its_closest_bonds_before_and_after": {"adsorbate Si (which had bonds to 2 H and 2 I)": [2.51, 1.94], "adsorbate I (which had bonds to 1 Si)": [-0.59, -0.07], "adsorbate H (which had bonds to 1 Si)": [-0.67, -0.1], "surface Pd": [-0.03, -0.38]}}, "dipole_of_the_free_adsorbate_debye": 0.78, "work_function_clean_and_covered_eV": [5.33, 4.86], "d_band_centre_of_the_clean_site_from_the_fermi_level_eV": {"Pd": -1.82}, "other_relaxed_structures": [{"binding": "It is split into SiH (bonded to the surface's Pd), H (bonded to the surface's Pd) and 2 × I (bonded to the surface's Pd). Within the adsorbate 1 Si–H and 2 I–Si bonds opened.", "energy_from_the_same_zero_eV": -5.34}], "structure": {"about": "In Å, from the slab's nearest atom, with z along the outward normal.", "cell_ang": [[11.004, 0.0, 0.0], [-5.502, 9.529, 0.0], [0.0, 0.0, 28.0]], "adsorbate": ["Si 2.81 3.23 1.52", "H -0.07 1.56 0.85", "H 2.85 3.23 3.01", "I 5.53 6.43 2.05", "I 4.23 -0.84 2.07"], "nearest_atoms_of_the_slab": ["Pd 0.00 0.00 0.00", "Pd -1.39 2.42 0.00", "Pd 1.35 2.39 0.03", "Pd 2.75 4.85 -0.02", "Pd 4.20 2.37 -0.01", "Pd 4.17 -2.44 -0.04", "Pd 6.95 7.19 -0.05", "Pd 5.59 0.05 -0.02", "Pd 4.08 7.21 -0.03", "Pd 5.53 4.73 -0.01", "Pd 2.75 0.04 -0.01", "Pd -2.74 0.04 -0.05", "Pd 0.01 4.78 -0.04", "Pd -1.34 0.81 -2.29", "Pd 1.42 0.80 -2.26", "Pd 0.03 3.19 -2.29", "Pd 6.88 -2.36 -0.03", "Pd 2.77 3.19 -2.28", "Pd 8.28 4.75 -0.05"]}}, "as_the_other_functionals_relaxed_it": {"rev-vdW-DF2": {"lattice_longer_by_percent": 0.6, "bond_from_its_Si_to_Pd_ang": 2.25}, "vdW-DF2": {"lattice_longer_by_percent": 5.1, "bond_from_its_Si_to_Pd_ang": 2.29}}, "orbital_levels_from_the_vacuum_eV": {"about": "An empty level within 1.2 eV of the vacuum is left out.", "r²SCAN+rVV10": {"free_adsorbate": {"highest_filled": -6.93, "lowest_empty": -2.03}}}, "runs_below": "They are those on the slab with its adsorbate, and any that ran out of memory. The references' had like inputs, and are left out with their warnings. The first steps were stopped after six on purpose, which the DFT code can call a failure.", "run_times": ["relaxations with a learned potential, and not DFT (69 atoms): 30 s on one shared H100.", "search for poses with the learned potential PET-MAD-S 1.6.0 and D3 (69 atoms): 798 s on 16 vCPUs (AMD EPYC).", "r²SCAN+rVV10 first steps from several poses in the DFT code, 5 runs (69 atoms): 257 to 2,265 s each on 8 vCPUs (AMD EPYC, Intel Xeon).", "r²SCAN+rVV10 relaxation, 11 runs (69 atoms): 338 to 1,517 s each on 8 vCPUs (AMD EPYC, Intel Xeon).", "r²SCAN+rVV10 single point, 2 runs (69 atoms): 590 to 899 s each on 8 vCPUs (AMD EPYC, Intel Xeon).", "rev-vdW-DF2 relaxation (69 atoms): 109 s on 8 vCPUs (Intel Xeon).", "rev-vdW-DF2 single point (69 atoms): 113 s on 8 vCPUs (Intel Xeon).", "vdW-DF2 relaxation (69 atoms): 210 s on 8 vCPUs (Intel Xeon).", "vdW-DF2 single point (69 atoms): 143 s on 16 vCPUs (Intel Xeon)."]}